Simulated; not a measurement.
{"fragment": "SiClI", "formula": "SiClI", "face": "Mo₅Si₃(110)", "about": "Part of a network of reactions for the thermal atomic layer deposition of Mo5Si3 on itself. The slab was cut from the crystal at rev-vdW-DF2's lattice (a = 9.661, c = 4.905 Å), and is 6.8 Å thick, with its lowest 39% of atoms held and Si outermost. In rev-vdW-DF2 it had the lowest surface energy of 18 endings of 3 low-index faces that aren't polar, each in its smallest cell, at chemical potentials midway between those of the film's equilibria with its two neighbouring solids. In rev-vdW-DF2's tests of this slab with Cl, CO and an adatom, a finer k-mesh than the energies' moved an energy of adsorption by up to 0.01 eV (0.7%), a wider cell (where the site was the same) by 0.010 eV (0.5%), and more held layers by 0.11 eV (5.8%), where the percentages are of those energies' mean size.", "method": "Plane-wave PAW DFT. rev-vdW-DF2 made the structures and vibrations, from starts that learned potentials proposed, and r²SCAN+rVV10, optB88-vdW and RPBE are single points on those structures. optB88-vdW is close kin to rev-vdW-DF2, so their agreement shows little, and RPBE has no dispersion, so it binds large fragments too weakly. A star marks what is adsorbed. Each fragment is alone in its cell on a clean face, where a film that grows is crowded and rough. Energies are electronic, with no zero-point energy unless they say so. The slab is Mo30Si24, with its lowest 21 atoms held, in a cell of 1.01 nm² by 25 Å, with a dipole correction. Its k-mesh is 2×2 shifted for structures and 3×3 for energies, which are extrapolated from a Gaussian smearing of 0.2 eV. Each energy had a search for lower electronic states. rev-vdW-DF2's also tested for a magnet, and the other methods have spin only where it found one. Free molecules and solids were relaxed in rev-vdW-DF2 too, in cells and meshes of their own, and each method has one cutoff for them and the slab. Atoms count as bonded within 1.22 times the sum of their covalent radii plus 0.1 Å, and hollows of different stacking aren't told apart. Wavenumbers are with the slab held still, so by the reduced mass the stretch of a bond to one of its atoms is too low, by up to about half where that atom is much the lighter.", "search": "The learned potential PET-MAD relaxed 112 starts, which were made by docking it at random sites. It then tried 64 changes to the lowest. Another learned potential relaxed 144 more starts. DFT relaxed 2 of the proposed structures.", "known_errors": ["Against 9 binding energies of H, O and small molecules on Ru, Rh and Ir, derived from measurements, the mean absolute error was 0.33 eV (29% of the mean size) in rev-vdW-DF2, 0.49 (43%) in r²SCAN+rVV10, 0.33 (29%) in optB88-vdW and 0.29 (25%) in RPBE. In rev-vdW-DF2, all of them were too strong. RPBE's error is mostly that of NH₃ and two alkanes, which it binds too weakly or not at all. In rev-vdW-DF2, 7 differences between them of over 0.2 eV (0.61 on average) were 25% off, and 100% had the right sign. So rev-vdW-DF2 missed our pass mark (0.2 eV and 25%, with differences under 50% off and 85% right in sign). Trends between faces are barely tested. No measured case had a halogen, a precursor or a large ligand, or was on Mo or a compound.", "A random 75 early fragments were searched again, about three times as hard and from another seed. In rev-vdW-DF2 that found a state over 0.1 eV lower (3% of a mean formation energy) in 6 of them, by at most 0.8 eV. The larger ones among them had had about 50 to 65 starts on PET-MAD, where later ones have 112."], "first_starts_that_became_something_else_on_PET-MAD": {"Cl* + I* + Si*": 24, "SiCl* + I*": 20, "SiI* + Cl*": 8}, "formation_energy_eV": {"reaction": "HCl(g) + SiH4(g) + HI(g) → SiClI* + 3 H2(g)", "rev-vdW-DF2": -2.82, "r²SCAN+rVV10": -2.86, "optB88-vdW": -2.86, "RPBE": -1.88, "range": "0.98 eV, 38% of their mean size (0.04 eV without RPBE)", "signs": "agree"}, "in_rev-vdW-DF2": {"bonded": "Si to 2 Mo", "bonds_to_the_slab_Å": {"Si2–Mo(s)": [2.5, 2.5]}, "own_bonds_Å": {"Cl1–Si2": 2.1, "Si2–I3": 2.51}, "bader_charge_e": -0.27, "bader_charges_e": {"Cl1": -0.74, "Si2": 0.94, "I3": -0.46}, "work_function_eV": {"clean": 4.92, "with_it": 5.38}, "d_band_centre_of_the_bonded_atoms_when_clean_eV": -0.32, "largest_move_of_a_slab_atom_Å": 0.15, "wavenumbers_cm-1": "23 27 62 68 113 176 210 362 490", "poses_and_their_eV_above_it_on_the_structures_mesh": [["Si to 2 Mo", 0.0], ["Si to 2 Si; I to 1 Mo", 0.45]], "structure_Å": "Cl1 0.00 0.00 2.53; Si2 -1.19 1.10 1.19; I3 -2.66 2.47 2.70; Mo(s) -0.22 2.13 -0.88; Mo(s) -2.14 0.07 -0.88"}, "run_times": ["a search for a fragment's poses with the learned potential PET-MAD (57 atoms): 302 s on 16 vCPUs (AMD EPYC).", "relaxations with a learned potential, and not DFT (57 atoms): 17 s on one shared H100.", "rev-vdW-DF2 relaxation of a slab, 3 runs (54 to 57 atoms): 20 to 94 s each on 16 vCPUs (AMD EPYC, Intel Xeon).", "rev-vdW-DF2 single point on a slab, with a search for lower electronic states, 3 runs (54 to 57 atoms): 17 to 191 s each on 16 vCPUs (AMD EPYC, Intel Xeon).", "r²SCAN+rVV10 single point on a slab, with a search for lower electronic states, 2 runs (54 to 57 atoms): 51 to 63 s each on 16 vCPUs (AMD EPYC).", "optB88-vdW single point on a slab, with a search for lower electronic states, 2 runs (54 to 57 atoms): 41 to 60 s each on 16 vCPUs (Intel Xeon).", "RPBE single point on a slab, with a search for lower electronic states, 2 runs (54 to 57 atoms): 41 to 55 s each on 16 vCPUs (Intel Xeon).", "rev-vdW-DF2 force constants of an adsorbate by finite differences in the DFT code (57 atoms): 208 s on 16 vCPUs (Intel Xeon)."]}